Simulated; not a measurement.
{"property": "migration barrier of a dopant or an impurity", "host": "SnO2", "host_structure": "rutile", "guest": "Mg", "defect": "interstitial Mg", "charge": 2, "unpaired_electrons": 0, "choice_of_charge": "Only this charge was tried. It needn't be the stable one at a given Fermi level.", "definition": "The highest point of the lowest path that was found on which the guest can travel without end in at least one direction, counted from the defect's lowest form (a form is a relaxed local minimum), at a fixed charge and spin. As for diffusion in equilibrium, the path needn't pass through that form, though a guest that starts there has to get out of it first. The guest may take a host atom's site while that atom stays beside it (within 3.3 Å for the lowest form, unless the path has a lower one, and about 4.7 Å on the way, or 0.3 Å more in the larger cell). It leaves out the energy to form the defect, and any trapping at others.", "method": "Plane-wave PAW DFT in our DFT code, on the host's r²SCAN lattice, with the supercell fixed and all atoms free. Forms were relaxed from many starts and joined by climbing-image elastic bands, in r²SCAN at 420 eV, in 72 sites with one mean-value k-point. The search then went on from its low forms and hops in 270 sites with one mean-value k-point. In all it took 54 relaxations and 25 bands in r²SCAN. r²SCAN's barrier is from single points on the deciding structures, at 520 eV with 2×2×2 k-points. HSE06's adds to each of those the change from r²SCAN to HSE06 in the 72-site cell, where both relaxed the forms and the bands. HSE06 had no search of its own. The barrier has no spin polarisation. Single points at 420 eV, with the searches' k-points, then tested the lowest form and the highest saddle against r²SCAN's triplet and, if that lay under 2.5 eV above, against a start with opposite spins. Warnings about magnetism can come from those. A charged cell has a uniform background, and no correction, which would nearly cancel in a barrier. There is no zero-point, thermal, spin–orbit or added dispersion term.", "known_errors": "Against measured barriers of interstitials, r²SCAN missed 13 in covalent semiconductors, mostly silicon, by 0.11 eV on average (at worst 0.75 too low); 5 of H, Li and He in TiO₂, SnO₂ and In₂O₃ by 0.42 eV on average (at worst 1.15 too low); and 10 loosely measured ones, most in nitrides, by 0.43 eV on average (at worst 1.15 too low). HSE06 did about as well. None was of a halogen or in HfO₂, ZrO₂ or Al₂O₃, and a measured barrier can include trapping or be along a harder direction. The search can miss a lower form or path. A second one, with other random starts and twice the effort, moved 3 of 97 barriers by over 0.1 eV. VASP, on the same structures, came within 0.02 eV of 18 r²SCAN barriers of closed-shell defects in hosts with a gap, on average, and 0.11 at worst.", "migration_barrier_eV": {"r2SCAN": 0.32, "HSE06": 0.28}, "r2SCAN_barrier_is_for_travel": "along [0 0 1]", "directions": {"about": "These are r²SCAN's as relaxed, and those by extent count from form A. Directions and planes are in the conventional cell, and stand for their equivalents, which together may span more dimensions than one path does. All but the lowest had a lighter search, and so are upper bounds.", "r2SCAN_barriers_by_extent_of_travel_eV": {"along [0 0 1]": 0.32, "in all three dimensions": 2.38}}, "path": {"about": "Structures and energies here are r²SCAN's as relaxed, before the final single points, and energies count from form A. A letter stands for all of a form's copies by symmetry, and a hop may be taken either way. Up to five of the lowest forms are listed, with those on the path. Other atoms than those named may lie well off their sites.", "forms": {"A": {"r2SCAN_energy_eV": 0.0, "is": "Mg between the sites. Nearest to the guest are 2 O at 1.90 Å and 4 O at 2.13 Å."}}, "hops": [{"hop": 1, "between": ["A", "A"], "largest_moves": "Mg by 1.6 Å", "r2SCAN_energies_along_it_eV": [0.0, 0.18, 0.32, 0.18, 0.0], "is_the_highest": true}], "a_sequence_of_hops_that_repeats": [1], "at_the_highest_saddle": "Nearest to the guest are 4 O at 1.90 Å."}, "r2SCAN_as_relaxed_by_sites_in_the_supercell_eV": {"72": 0.34, "270": 0.33, "72, for the larger cell's form and saddle": 0.34}, "structures": {"about": "The cells are the host's r²SCAN ones. The atoms are those within 4.5 Å of the guest, in Å from it, as r²SCAN relaxed them. The saddle needn't lie beside the lowest form.", "space_group": "P4_2/mnm (136)", "conventional_cell_ang": [[4.76, 0.0, 0.0], [0.0, 4.76, 0.0], [0.0, 0.0, 3.2]], "supercell_ang": [[14.28, 0.0, 0.0], [0.0, 14.28, 0.0], [0.0, 0.0, 16.002]], "lowest_form": ["Mg 0.00 0.00 0.00", "O -1.05 -1.58 0.00", "O 1.05 1.58 0.00", "O -1.34 0.81 -1.44", "O 1.34 -0.81 -1.44", "O -1.34 0.80 1.45", "O 1.34 -0.80 1.45", "Sn -2.67 -0.06 0.01", "Sn 2.67 0.07 0.01", "Sn 0.00 -2.50 -1.62", "Sn 0.00 2.50 -1.62", "Sn 0.00 -2.49 1.63", "Sn 0.00 2.49 1.63", "O -0.93 3.32 0.01", "O 0.93 -3.32 0.01", "O -0.91 -1.47 -3.16", "O 0.91 1.47 -3.16", "O -0.91 -1.47 3.17", "O 0.91 1.47 3.17", "O -3.36 -0.93 -1.65", "O 3.36 0.93 -1.65", "O -3.36 -0.93 1.66", "O 3.36 0.93 1.66", "Sn -2.34 0.00 -3.19", "Sn 2.34 0.00 -3.19", "Sn -2.34 0.00 3.20", "Sn 2.34 0.00 3.20", "O -3.89 1.50 0.01", "O 3.89 -1.50 0.01", "O -1.46 -3.89 -1.60", "O 1.46 3.89 -1.60", "O -1.46 -3.89 1.61", "O 1.46 3.89 1.61"], "highest_saddle": ["Mg 0.00 0.00 0.00", "O 1.47 -0.95 0.74", "O -1.47 0.95 0.74", "O -0.95 -1.47 -0.74", "O 0.95 1.47 -0.74", "Sn -2.63 -0.03 -0.84", "Sn 0.03 -2.63 0.84", "Sn 2.63 0.03 -0.84", "Sn -0.03 2.63 0.84", "O 1.44 -0.86 -2.31", "O -1.44 0.86 -2.31", "O -0.86 -1.44 2.31", "O 0.86 1.44 2.31", "Sn 0.00 -2.39 -2.40", "Sn -2.39 0.00 2.40", "Sn 0.00 2.39 -2.40", "Sn 2.39 0.00 2.40", "O 0.93 -3.34 -0.82", "O -3.34 -0.93 0.82", "O -0.93 3.34 -0.82", "O 3.34 0.93 0.82", "O -3.34 -0.96 -2.45", "O 3.34 0.96 -2.45", "O 0.96 -3.34 2.45", "O -0.96 3.34 2.45", "O -1.49 -3.91 0.81", "O 3.91 -1.49 -0.81", "O -3.91 1.49 -0.81", "O 1.49 3.91 0.81", "O 0.91 1.44 -3.98", "O -0.91 -1.44 -3.98", "O -1.44 0.91 3.98", "O 1.44 -0.91 3.98"]}, "warnings_in_any_run_including_those_set_aside": {"cutoff_below_recommended": "The cutoff of 420 eV is below the recommended 500 eV.", "neb_end_point": "The last end point is at least 1.128 eV higher than another geometry on the same side of the energy maximum, so the barrier from this end point is underestimated.", "lost_moment": "An atom or the cell lost its initial magnetic moment."}, "run_times": ["a first look at one charge, with several r²SCAN relaxations side by side, in our DFT code (73 atoms): 139 s on 16 vCPUs (AMD EPYC).", "a stretch of the search, which is many r²SCAN relaxations and elastic bands, in our DFT code, 2 runs (73 to 271 atoms): 1,408 to 2,410 s each on 16 vCPUs (AMD EPYC).", "r²SCAN single point, in our DFT code, 2 runs (73 atoms): 11 to 16 s each on 16 vCPUs (AMD EPYC).", "r²SCAN single point, at the higher cutoff and on the finer mesh, in our DFT code, 2 runs (271 atoms): 447 to 564 s each on 16 vCPUs (AMD EPYC).", "relaxations in r²SCAN and then in HSE06, in our DFT code (73 atoms): 66 s on 16 vCPUs (AMD EPYC).", "elastic bands in r²SCAN and then in HSE06, with their ends' relaxations, in our DFT code (73 atoms): 229 s on 16 vCPUs (AMD EPYC).", "HSE06 single point, in our DFT code (73 atoms): 91 s on 16 vCPUs (Intel Xeon).", "r²SCAN single points that test a closed shell against spin-polarised states, in our DFT code, 3 runs (73 to 271 atoms): 38 to 755 s each on 16 vCPUs (AMD EPYC)."]}